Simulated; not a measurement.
{"formula": "ScCo3Al2", "space_group": "P-3m1", "property": "magnetocrystalline anisotropy and orbital moments", "method": {"name": "r²SCAN with spin–orbit coupling, in the projected form, by second variation, summed by tetrahedra, without the spins' canting", "program": "dft", "known_error": "On 20 ferromagnetic metals in our tests, given their measured structures and orders, it had the measured easy direction for 16 and the anisotropy constant within a factor of two for 10, but another order can reverse its sign. r²SCAN has no unique form for spins that can tilt. On 60 random magnets with small cells, in the DFT code but with smearing, older PAW data and coarser k-meshes, the spin–orbit part in its multicollinear form, which we trust less, differed from the projected form's by a median of 21%, and had the other sign for 6."}, "notes": ["In the calculated order, spins are opposed in 1/3 of the Co2–Co2 pairs at 2.86 Å and in 1/3 of the Co1–Co2 pairs at 2.90 Å. An element's sites are numbered as they come in the structure. The real crystal's pattern can be another.", "The anisotropy is for 0 K, and includes the dipolar energy. We haven't tested the orbital moments against measurements.", "The remaining notes are on the crystal's structure and ground state.", "r²SCAN puts the magnetic metals Cr, Fe and Co too low in energy beside many of their compounds, so one that has been made can seem unstable, most of all where that element is among its competing phases."], "caution": "The crystal's structure or ground state is in some doubt; see the notes after the results.", "values": {"anisotropy_constant_MJ_per_m3": 0.087, "anisotropy_energy_meV_per_magnetic_atom": 0.014, "easy_axis": "[1 2 −1]", "hard_axis": "[241]", "direction_is_clear_of_the_k_point_error": true, "orbital_moments_μB": {"spins along [1 2 −1]": {"Co1": 0.028, "Co2": 0.022, "Co3": 0.03}, "spins along a": {"Co1": 0.027, "Co2": 0.02, "Co3": 0.031}}}, "structure": {"cell": {"a": 4.137, "c": 10.18}, "sites": [["Sc", "2d", "1/3", "2/3", 0.1695], ["Co", "2c", 0, 0, 0.2613], ["Co", "2d", "1/3", "2/3", 0.4231], ["Co", "2d", "1/3", "2/3", 0.9145], ["Al", "1a", 0, 0, 0], ["Al", "1b", 0, 0, 0.5], ["Al", "2d", "1/3", "2/3", 0.6616]], "relaxed_in": "r²SCAN", "starting_structure": "a calculated one from the Alexandria database"}, "ground_state": {"method": "r²SCAN", "program": "dft", "energy_above_hull_meV_per_atom": 21, "magnetic_order": "antiferromagnetic", "kind_of_order_is_decided_in_this_method": false}, "notes_on_the_results": {"notes": ["Spin–orbit coupling is added to the collinear state by second variation. In r²SCAN the spin moments within atomic spheres are Co1 ±0.75, Co2 ±0.54, Co3 ±0.84 μB.", "The easiest direction is [1 2 −1]. Spins along a cost 0.0137 meV per magnetic atom more, and along [241], the hardest, 0.0869. The barrier between the first two is K = 0.087 MJ/m³, to within about 0.014 from the k-points and how they are summed. The order has less symmetry than the crystal, and this is for the domain whose spins are reversed by the shortest step along [110] and kept by that along a.", "In meV per magnetic atom, the energy along a less that along [1 2 −1] is made of +0.0142 from spin–orbit coupling in second variation with smearing, −0.0006 from removing the smearing and +0.0000 from the dipolar fields between the atoms (without a sample's shape). Half the change in each element's spin–orbit energy is Sc +0.0003, Co +0.0139, Al −0.0001. That splits what two elements cause together equally between them, and would add up to the first part if second order were exact.", "Orbital moments are means over a site's atoms, projected on orthogonalised (Löwdin) atomic orbitals, in second variation, and positive where parallel to the atom's spin.", "The dipolar part is summed over the spin density of the run without spin–orbit coupling. It leaves out each atom's field on itself, taking an atom to be all the points that lie nearest to it. With touching spheres as the atoms, it would be +0.0001 meV per magnetic atom, in place of +0.0000.", "In its projected form, r²SCAN sees the spin density only along the direction that is being tested, so a tilt of the spins away from that direction has no exchange field. Symmetry lets the spins cant when they lie along some of these directions. The projected form leaves out the energy of that canting, which can exceed the whole anisotropy, and reverse its sign.", "The finest k-mesh has 1,200 points. The directions' energies are summed on it by tetrahedra, which have no smearing but converge more slowly with the k-mesh. The density, the spin and orbital moments and the elements' shares have a Gaussian smearing of 0.1 eV. The PAW data and the cutoff, of 561 eV, are the defaults of the DFT code.", "The remaining notes are on the crystal's structure and ground state.", "Only some starts reach its moments, and DFT often gives such a metal moments that the real one lacks, so this one's may not be real.", "In its magnetic order, a distortion strains the crystal by up to 1.0%, which is averaged out in the structure that is given."]}, "run_times": {"this_property": ["r²SCAN single point (24 atoms, 150 k-points, spin-polarised): 25 s on 16 vCPUs (Intel Xeon).", "NumPy and SciPy, dipolar sum over the spin density: 6 s on 16 vCPUs (Intel Xeon).", "r²SCAN single point with force-theorem magnetic anisotropy, continued from the converged state (24 atoms, 150 k-points, 1,200-point k-mesh for the non-self-consistent bands, spin-polarised): 7.1 min on 16 vCPUs (Intel Xeon).", "Together these used 2.0 vCPU-hours."]}}